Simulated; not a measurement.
{"formula": "Cu2WS4", "space_group": "I-42m", "property": "self-trapping of a carrier as a small polaron", "of": {"carrier": "electron"}, "method": {"name": "r²SCAN+rVV10 supercell at one k-point, searched from several distortions in PBEsol, with the carrier's self-interaction avoided by taking its energy from an orbital of the distorted, neutral cell and its forces from a run with a twentieth of it", "program": "VASP 6.6.1, with our DFT code for the permittivities", "known_error": "In 34 cases in oxides and halides, of which only three were free holes, it agreed with measurement on whether a carrier traps itself."}, "notes": ["A starting distortion around a single atom was calculated for W and Cu, and for no other element.", "The values leave out spin–orbit coupling.", "The remaining notes are on the crystal's structure and ground state.", "r²SCAN+rVV10 puts Cu's and Ag's filled d levels too high, so such a compound's gap is typically 0.6 to 1.1 eV too narrow, and can close."], "values": {"trapping_energy_eV": 0.0}, "structure": {"cell": {"a": 5.393, "c": 10.119}, "sites": [["Cu", "4c", 0, 0.5, 0], ["W", "2a", 0, 0, 0], ["S", "8i", 0.239, 0.239, 0.1274]], "relaxed_in": "r²SCAN+rVV10", "starting_structure": "a measured one from the Crystallography Open Database"}, "ground_state": {"method": "r²SCAN+rVV10", "program": "our DFT code", "energy_above_hull_meV_per_atom": 39, "magnetic_order": "none"}, "repeats": [{"of": "the study of self-trapping", "report": ["Self-trapping wasn't repeated, since no localised state was found."]}], "notes_on_the_results": {"notes": ["The supercell has 56 atoms, and its images lie 10.8 Å apart. In that cell, at one mean-value k-point, away from Γ, VASP relaxed two starting distortions with PBEsol, in which none bound the electron, and then the likeliest of them with r²SCAN+rVV10. In r²SCAN+rVV10, at that k-point, the undistorted cell's lowest empty orbital is 70% on W, 16% on S and 14% on Cu, counting only what lies within spheres about the atoms, which would miss much of it if it is s-like.", "No self-trapped electron was found. From the likeliest starting structure it spread too far to count as localised in both functionals, even when the forces that it exerts on the atoms were artificially increased. So the trapping energy is given as 0. A large polaron, wider than the cell, isn't ruled out."]}, "run_times": {"this_property": ["Our DFT code, r²SCAN single point, 2 runs (7 atoms): 7 s (75 k-points) and 10 s (245 k-points) on 4 vCPUs (AMD EPYC).", "Our DFT code, r²SCAN single point with band energies, 3 runs (7 atoms, 75 k-points): from 9 s (bands at 12 k-points) to 14 s (bands at 63 k-points) on 4 vCPUs (AMD EPYC), summing to 34 s.", "Our DFT code, r²SCAN DFPT Γ-point phonons, permittivity and Born charges with their ground state (7 atoms, 5×5×5 k-mesh, further k-points of its own for the field's response): 22 s on 16 vCPUs (AMD EPYC).", "pydefect, finite-size charge corrections, 3 runs: 2 to 3 s each on 4 vCPUs (AMD EPYC), summing to 7 s."]}}